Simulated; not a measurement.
{"formula": "Y2AsP", "space_group": "R-3m", "property": "orbital make-up of the electronic states", "method": {"name": "r²SCAN, with Löwdin's projections of the states", "program": "our DFT code", "known_error": "In our tests on 61 crystals, our DFT code and VASP agreed within 0.05 eV on a centre and 1 point on a share nine times in ten, but another choice of orbitals often changes a share by 10 to 60% of itself, and typically moves a centre by 0.1 eV, or by 0.3 for an early metal's d and 0.7 for a metal's p."}, "notes": ["Our DFT code projects the states on free atoms' orbitals, made orthogonal by Löwdin's method, and our own script averages over energy, so counts and shares are approximate.", "A shell's centre is the mean energy of the middle 80% of its filled states, over all its element's atoms, and its marks are the means around their 10% and 90% points. Its count includes its share of the bonds, so a formally empty shell has one too.", "Energies are from the Fermi level, and states are counted down to −17 eV. A shell may have gaps between its marks, so its centre is a mean and needn't be a level. Weight in a distant band can pull a mark far out, and the centre too.", "Densities of states are of both spins, and are converged to about 5%, except beside narrow peaks and in dips. Those at the Fermi level are averaged over about 0.1 eV, so beside a steep edge they take in its tail.", "The rest of the states lies in shells that aren't named, such as most elements' outer s, or in no orbital, as between the atoms. Most metals' empty p shells aren't projected on, so their neighbours' counts and shares take in part of that weight.", "The d shell of Y is wide enough to take in part of the neighbours' states, so its weight in the filled states and at the Fermi level can be too high."], "values": {"filled_shells": {"Y 4d": {"electrons_per_atom": 1.9, "centre_eV": null, "lower_mark_eV": null, "upper_mark_eV": -1.3}, "As 4s": {"electrons_per_atom": 1.5, "centre_eV": -10.27, "lower_mark_eV": -10.7, "upper_mark_eV": -9.6}, "As 4p": {"electrons_per_atom": 4.0, "centre_eV": -2.14, "lower_mark_eV": -3.5, "upper_mark_eV": -1.1}, "P 3p": {"electrons_per_atom": 4.0, "centre_eV": -2.33, "lower_mark_eV": -3.6, "upper_mark_eV": -1.2}}, "states_at_the_fermi_level_per_eV_per_atom": 0.077, "mean_states_per_eV_per_atom_in_ranges_from_the_fermi_level": {"−1.5 to 0 eV": 0.37, "−0.3 to 0 eV": 0.071, "0 to 0.3 eV": 0.075, "0 to 1.5 eV": 0.17}, "shares_at_the_fermi_level_percent": {"Y 4d": 51, "As 4p": 26, "P 3p": 21, "the rest": 3}, "states_at_the_fermi_level_per_eV_per_atom_of_its_element": {"Y 4d": 0.078, "As 4s": 0.0, "As 4p": 0.079, "P 3p": 0.064}}, "structure": {"cell": {"a": 4.067, "c": 19.942}, "sites": [["Y", "6c", 0, 0, 0.248], ["As", "3a", 0, 0, 0], ["P", "3b", 0, 0, 0.5]], "relaxed_in": "r²SCAN", "starting_structure": "a calculated one from the Alexandria database"}, "ground_state": {"method": "r²SCAN", "program": "our DFT code", "energy_above_hull_meV_per_atom": 3, "magnetic_order": "none"}, "notes_on_the_results": {"notes": ["Part of Y 4d lies far down, among the s bands, which pull its lower mark down to −9.0 eV, and can pull its centre too, which comes out at −2.83 eV, so neither is given as a value.", "Within 1.5 eV of the Fermi level the density of states, per eV and atom and averaged over about 0.1 eV, is highest (0.87) at the lower end of that range. Within 1.5 eV of the Fermi level it is lowest (0.070) at −0.10 eV."]}, "run_times": {"this_property": ["Our DFT code, r²SCAN single point with density of states (4 atoms, 10×10×10 k-mesh, 19×19×19 k-mesh for the density of states): 12 s on 16 vCPUs (AMD EPYC)."]}}